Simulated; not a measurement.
{"formula": "BeSeO3·H2O", "space_group": "P2_12_12_1", "property": "point defect", "of": {"defect": "Li on Be's site"}, "method": {"name": "HSE06 supercell at one k-point, with the atoms held where r²SCAN left them after a search in PBEsol, and corrected for its size", "program": "VASP 6.6.1, with our DFT code for the band gap and the permittivities, and pydefect 0.10.1 for the correction", "known_error": "Only two deep acceptors' levels were checked, which were 0.06 and 0.13 eV deeper than measured; it binds localised holes less deeply than our study in r²SCAN, by up to 2 eV in the widest gaps."}, "notes": ["Charges from +1 to −1 were calculated, in a supercell of 128 atoms whose images lie 11.2 Å apart. There, at one mean-value k-point, away from Γ, VASP relaxed twelve defect structures with PBEsol, and then, with r²SCAN, the best at each charge that the defect held. A relaxation stops, often at its first step in the second functional, once it is predicted to gain under 4 meV more in the first or 8 meV in the second, and that gain is counted. One that runs out of steps may have up to 50 meV left. The size correction (after Kumagai and Oba) uses a static permittivity of 4.4 to 6.1 by axis.", "This Li has no valence electron left to give once the defect's charge is −1, so at +1 the further holes are on the host's atoms. Only the nearest neighbours are listed, so longer bonds may be left out.", "The remaining notes are on the crystal's structure and ground state.", "The gap in r²SCAN is typically 20 to 30% too narrow, by our tests."], "caution": "Some of these results are doubtful; see the notes after them.", "structure": {"cell": {"a": 5.593, "b": 7.524, "c": 7.819}, "sites": [["Be", "4a", 0.114, 0.2383, 0.2323], ["H", "4a", 0.1325, 0.5918, 0.5588], ["H", "4a", 0.2269, 0.5381, 0.1845], ["Se", "4a", 0.2077, 0.0842, 0.5764], ["O", "4a", 0.091, 0.0874, 0.0836], ["O", "4a", 0.1614, 0.767, 0.2117], ["O", "4a", 0.21, 0.8302, 0.8841], ["O", "4a", 0.2336, 0.4152, 0.142]], "relaxed_in": "r²SCAN", "starting_structure": "a calculated one from the Materials Project"}, "values": {"host_band_gap_eV": 6.58, "stable_charges": [1, 0, -1], "transition_levels": [{"charges": "+1/0", "above_valence_band_eV": 0.91, "below_conduction_band_eV": 5.67}, {"charges": "0/-1", "above_valence_band_eV": 1.05, "below_conduction_band_eV": 5.53}]}, "ground_state": {"method": "r²SCAN", "program": "our DFT code", "energy_above_hull_meV_per_atom": 0, "magnetic_order": "none"}, "notes_on_the_results": {"notes": ["VASP then ran HSE06 on three of the defect's structures and on the perfect cell, with the atoms held. Those are the states that were stable in r²SCAN or might become so, and the hybrid hasn't tested any other charge. The valence-band top is the perfect cell's highest level, moved by r²SCAN's step from its k-point to the true top, and the gap of 6.6 eV is HSE06's by our DFT code.", "As the Fermi level rises through the gap, the defect's charge goes from +1 to 0, then −1. (+1/0) lies 0.91 eV above the valence-band top and 5.67 eV below the conduction-band bottom. (0/−1) lies 1.05 eV above the valence-band top and 5.53 eV below the conduction-band bottom.", "Counting from the valence-band top, the study from r²SCAN's energies, in the same gap, has (+1/0) unsettled at 0.00 eV; (0/−1) at 1.87 eV. That study's energy at a charge of 0 isn't plain r²SCAN's, whose self-interaction tends to spread a carrier. The trapped hole's energy is taken from its orbital, as calculated in the same structure without that carrier.", "At a charge of −1, it has 4 O at 1.84 to 1.90 Å, where Be had 4 O at 1.62 to 1.65 Å. At a charge of 0, with one unpaired electron and 89% of the atoms' spin on three O and one Se, it has 4 O at 1.82 to 1.97 Å, where Be had 4 O at 1.62 to 1.65 Å. At a charge of +1, it has 4 O at 1.76 to 1.99 Å, where Be had 4 O at 1.62 to 1.65 Å, and lies 0.5 Å off the site, and one O atom has moved 1.0 Å off its site, and two O have formed a bond of 1.45 Å.", "With self-interaction taken out, the study in r²SCAN traps a hole 1.87 eV from the valence-band top, at a charge of 0. Methods can differ by half an eV or more on such a carrier, even on one structure.", "The charge 0 is stable by only 0.07 eV, which is within this method's error, so it may not be stable at all. In the study in r²SCAN, the last hole at a charge of +1 is bound hardly more deeply, if at all, than one that traps itself in the perfect crystal, which gains 0.72 eV with its self-interaction avoided. So it may belong or pass to the host, and that charge may not be stable. HSE06 often makes so wide a gap too narrow, by a few tenths of an eV or, in the widest, by over 2 eV, so levels may lie further from one edge or both than is given, and one just inside the true gap may be missed."]}, "run_times": {"this_property": ["Our DFT code, r²SCAN single point (32 atoms, 36 k-points): 30 s on 4 vCPUs (Intel Xeon).", "Our DFT code, HSE06 single point with band energies (32 atoms, 16 k-points, bands at 1 k-point): 62 s on 16 vCPUs (AMD EPYC).", "Our DFT code, r²SCAN single point with band energies (32 atoms, 54 k-points, bands at 4 k-points): 25 s on 4 vCPUs (AMD EPYC).", "Our DFT code, r²SCAN DFPT Γ-point phonons, permittivity and Born charges with their ground state (32 atoms, 36 k-points, further k-points of its own for the field's response): 80 s on 16 vCPUs (AMD EPYC).", "pydefect, finite-size charge corrections, 22 runs: 2 to 4 s each on 4 vCPUs (AMD EPYC), summing to 56 s.", "Its runs, timed or not, include those on the perfect crystal, and the semilocal search for the defect's structures."]}}